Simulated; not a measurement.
{"formula": "Sr2Sb2O2Se3", "space_group": "C2/m", "property": "refractive index and optical absorption", "method": {"name": "r²SCAN by independent particles, moved to HSE06's gap, without excitons, local fields, phonons or spin–orbit coupling", "program": "dft", "known_error": "In our tests on 54 crystals with direct gaps over 1.2 eV, it missed the refractive index measured below the gap by 3% on average, while Abbe numbers were about a quarter too high, and absorption near the edge was often only half the measured."}, "notes": ["If p, d or f levels of Sb form a band edge, spin–orbit coupling mixes them, which can shrink the spread between polarisations.", "The onsets share the error of HSE06's gap. In our tests on 150 semiconductors to which it gave 1 to 4 eV, HSE06 missed the measured gap by 0.3 eV on average, and was up to about 1 eV too narrow in ionic ones.", "Coordinates of k are in the reciprocal axes of the conventional cell.", "The remaining notes are on the crystal's structure and ground state.", "A measured crystal that otherwise matches it is reported with a distortion to a lower symmetry, which the calculated one lacks."], "caution": "Some of these results are doubtful; see the notes after them.", "values": {"refractive_index_at_long_wavelengths": 3.13, "electronic_permittivity": 10.2, "refractive_index_at_589_nm": 4.43, "refractive_index_at_589_nm_by_polarisation": {"at 6° from c": 2.36, "nearly perpendicular to the bc plane": 5.03, "along b": 5.89}, "birefringence_at_long_wavelengths": 1.356, "birefringence_at_589_nm": 3.529, "abbe_number": null, "onset_of_direct_absorption_at_1_per_μm_eV": 1.29, "onset_above_band_gap_eV": 0.13, "onset_of_direct_absorption_at_10_per_μm_eV": 2.02, "direct_absorption_at_589_nm_per_μm": 21, "efficiency_of_an_ideal_solar_cell_0.5_μm_thick_by_direct_absorption_percent": 27.9}, "structure": {"cell": {"a": 13.393, "b": 4.036, "c": 9.559, "beta": 123.41}, "sites": [["Sr", "4i", 0.1022, 0, 0.3938], ["Sb", "4i", 0.3082, 0, 0.8553], ["O", "4i", 0.3137, 0, 0.6547], ["Se", "2a", 0, 0, 0], ["Se", "4i", 0.3686, 0, 0.2966]], "relaxed_in": "r²SCAN", "starting_structure": "a measured one from the Crystallography Open Database"}, "measured": ["The measured optical gap is 1.72 eV, at an unstated temperature, by diffuse reflectance, on a powder, for the crystal whose published structure has space group P2_1/c (Al Bacha et al., Chemistry of Materials, 2023).", "A measured optical gap includes the effect of vibrations, which usually narrow it, by as much as 1 eV in the widest gaps. The exciton's binding lowers it too, and only some calculations include that. It can lie above a calculated one where the gap is indirect or forbidden, or where it is read from a Tauc plot, which depends on the kind of transition that is assumed."], "ground_state": {"method": "r²SCAN", "program": "dft", "energy_above_hull_meV_per_atom": 0, "magnetic_order": "none"}, "notes_on_the_results": {"notes": ["Every transition is moved up by 0.22 eV, which makes the least direct gap 1.24 eV, as in HSE06. The band gap in HSE06 is 1.16 eV, and without phonons nothing is absorbed between the two.", "The transition across r²SCAN's least direct gap, at the zone-boundary point k = (1, 0, 0), is allowed: its Kane energy 2|p|²/m is 1.65 eV, as a mean over polarisations.", "Some polarisation reaches 1 per μm at 1.24 eV, and at 2.44 eV all of them do, a spread of 1.19 eV. The first polarisation lies nearly perpendicular to the bc plane and the last at 5° from c, 87° apart.", "Up to 8 eV, the mean ε₂, smoothed, has peaks of 15 at 2.7 eV, 5.5 at 5.3 eV and 5.6 at 7.6 eV.", "Light of 589 nm lies above the direct gap, so the index there is the real part of a complex one, which we haven't tested and which can change fast with the wavelength. The mean index doesn't rise from 656 nm to 486, where it is 3.91 and 3.83, so it has no Abbe number.", "The mean indices, the absorption, its onsets and the efficiency are from n and k averaged over the three principal polarisations, whose permittivities are the eigenvalues of the complex tensor. The electronic permittivity is the mean of those eigenvalues in the static limit, and so needn't be the mean index squared. At 589 nm the three polarisations have indices of 2.36, 5.03 and 5.89, and coefficients 4πk/λ of 0.48, 21 and 41 per μm. The onsets that are given for single polarisations are for linear ones, which needn't be these. Where the polarisations differ much, a real film or powder can be far from their mean, depending on its grains' size and orientation.", "Sunlight (AM1.5G) offers 41.9 mA/cm² above the band gap of 1.16 eV, of which a film 500 nm thick on a mirror, with no reflection at its front, absorbs 35.1 by direct transitions. With only the radiative loss of a perfect absorber with that gap, a film's efficiency would be 27.9%.", "Spin–orbit coupling, which is left out, narrows the least direct gap by 0.07 eV, and may move the onsets by as much.", "The remaining notes are on the crystal's structure and ground state.", "The crystal's relaxation began in space group P2_1/c with 18 atoms in the primitive cell, and ended within 0.03 Å of the higher symmetry of space group C2/m.", "Without spin–orbit coupling, a narrow gap in r²SCAN of a compound of Sb, Te, Hg or Tl can be too wide as well as too narrow."]}, "run_times": {"this_property": ["HSE06 single point with band energies (9 atoms, 81 k-points, bands at 6 k-points): 34 s on 16 vCPUs (AMD EPYC).", "r²SCAN single point with independent-particle optics, 2 runs (9 atoms, 144 k-points): 22 s (1 k-point for the optics, 24 empty bands) and 14 min (51 empty bands) on 4 vCPUs (AMD EPYC).", "Together these used 65 vCPU-minutes."]}}